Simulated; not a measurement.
{"formula": "MgNiGe2O6", "space_group": "C2/c", "property": "infrared spectrum", "method": {"name": "r²SCAN+U (U = 2.4 eV on Ni), from the harmonic vibrations at Γ and the Born charges, with those charges from Berry phases, and with the electronic permittivity in HSE06", "program": "dft", "known_error": "In our tests of r²SCAN on 200 measured infrared and Raman lines of 41 crystals, half of the frequencies were within 1.6% and nine in ten within 7%, soft ones worst, but no intensity was compared with a measurement; none of those tests was on a magnet."}, "notes": ["By symmetry, the optical modes are 14Ag + 16Bg, seen in Raman spectra alone; and 13Au + 14Bu, seen in infrared spectra alone.", "Only a few kinds of bond are examined in naming a mode's motion, so it may also stretch others.", "The lines are at their harmonic, transverse frequencies. Stability away from Γ wasn't calculated. Intensities are areas, averaged over directions and for a mole of the formula as it's written. A relative one has the largest as 100, and is null where symmetry forbids the line. Brackets give the direction of the field that is absorbed. Only the main shares of the kinetic energy are given.", "The remaining notes are on the crystal's structure and ground state.", "In our tests on oxides of divalent Mn or Ni, the gap in r²SCAN with a U was mostly too narrow, by up to 1.8 eV.", "r²SCAN+U can choose the wrong magnetic order, or give one to a crystal that really has none."], "caution": "Some of these results are doubtful; see the notes after them.", "values": {"infrared_active_lines": 27, "strongest_line_cm-1": 740, "its_intensity_km_per_mol": 939, "total_intensity_km_per_mol": 5686, "highest_polar_longitudinal_frequency_cm-1": 890, "lines": [{"frequency_cm-1": 120, "symmetry": "Bg", "relative_intensity": null, "raman_active": true, "kinetic_energy": "Ge 66%, O 20%"}, {"frequency_cm-1": 120, "symmetry": "Ag", "relative_intensity": null, "raman_active": true, "kinetic_energy": "Ge 78%, O 22%"}, {"frequency_cm-1": 164, "symmetry": "Ag", "relative_intensity": null, "raman_active": true, "kinetic_energy": "Ge 52%, O 25%, Ni 18%"}, {"frequency_cm-1": 167, "symmetry": "Bg", "relative_intensity": null, "raman_active": true, "kinetic_energy": "Ni 51%, Ge 28%, O 19%"}, {"frequency_cm-1": 168, "symmetry": "Bu (⊥ b)", "relative_intensity": 2, "raman_active": false, "kinetic_energy": "Ni 52%, Ge 29%, O 17%"}, {"frequency_cm-1": 178, "symmetry": "Ag", "relative_intensity": null, "raman_active": true, "kinetic_energy": "Ge 40%, Ni 24%, O 20%"}, {"frequency_cm-1": 182, "symmetry": "Bu (⊥ b)", "relative_intensity": 0, "raman_active": false, "kinetic_energy": "Ge 42%, Ni 30%, O 17%"}, {"frequency_cm-1": 186, "symmetry": "Au (∥ b)", "relative_intensity": 0, "raman_active": false, "kinetic_energy": "Ge 46%, Ni 34%, O 20%"}, {"frequency_cm-1": 204, "symmetry": "Bg", "relative_intensity": null, "raman_active": true, "kinetic_energy": "O 31%, Mg 27%, Ni 21%"}, {"frequency_cm-1": 207, "symmetry": "Bg", "relative_intensity": null, "raman_active": true, "kinetic_energy": "O 41%, Ge 26%, Ni 18%"}, {"frequency_cm-1": 215, "symmetry": "Bu (⊥ b)", "relative_intensity": 7, "raman_active": false, "kinetic_energy": "O 70%, Ge 16%"}, {"frequency_cm-1": 222, "symmetry": "Bg", "relative_intensity": null, "raman_active": true, "kinetic_energy": "Ni 42%, O 25%, Mg 24%"}, {"frequency_cm-1": 244, "symmetry": "Au (∥ b)", "relative_intensity": 12, "raman_active": false, "kinetic_energy": "Ge 38%, O 26%, Mg 22%"}, {"frequency_cm-1": 258, "symmetry": "Ag", "relative_intensity": null, "raman_active": true, "kinetic_energy": "O 45%, Ni 41%"}, {"frequency_cm-1": 261, "symmetry": "Bu (⊥ b)", "relative_intensity": 37, "raman_active": false, "kinetic_energy": "O 58%, Ni 18%, Ge 18%"}, {"frequency_cm-1": 266, "symmetry": "Au (∥ b)", "relative_intensity": 1, "raman_active": false, "kinetic_energy": "O 70%, Ge 22%"}, {"frequency_cm-1": 267, "symmetry": "Bg", "relative_intensity": null, "raman_active": true, "kinetic_energy": "Ge 51%, O 29%"}, {"frequency_cm-1": 286, "symmetry": "Au (∥ b)", "relative_intensity": 0, "raman_active": false, "kinetic_energy": "Ge 60%, O 38%"}, {"frequency_cm-1": 288, "symmetry": "Ag", "relative_intensity": null, "raman_active": true, "kinetic_energy": "O 52%, Ge 19%, Mg 18%"}, {"frequency_cm-1": 294, "symmetry": "Bu (⊥ b)", "relative_intensity": 9, "raman_active": false, "kinetic_energy": "O 50%, Mg 28%"}, {"frequency_cm-1": 302, "symmetry": "Ag", "relative_intensity": null, "raman_active": true, "kinetic_energy": "Mg 42%, O 28%, Ge 28%"}, {"frequency_cm-1": 306, "symmetry": "Au (∥ b)", "relative_intensity": 0, "raman_active": false, "kinetic_energy": "Mg 51%, O 24%, Ni 17%"}, {"frequency_cm-1": 309, "symmetry": "Bg", "relative_intensity": null, "raman_active": true, "kinetic_energy": "O 78%, Ni 19%"}, {"frequency_cm-1": 314, "symmetry": "Bu (⊥ b)", "relative_intensity": 6, "raman_active": false, "kinetic_energy": "Mg 58%, O 24%"}, {"frequency_cm-1": 328, "symmetry": "Au (∥ b)", "relative_intensity": 1, "raman_active": false, "kinetic_energy": "O 80%"}, {"frequency_cm-1": 330, "symmetry": "Bg", "relative_intensity": null, "raman_active": true, "kinetic_energy": "Mg 46%, O 32%"}, {"frequency_cm-1": 354, "symmetry": "Ag", "relative_intensity": null, "raman_active": true, "kinetic_energy": "O 99%"}, {"frequency_cm-1": 358, "symmetry": "Bu (⊥ b)", "relative_intensity": 16, "raman_active": false, "kinetic_energy": "O 40%, Mg 28%, Ni 17%"}, {"frequency_cm-1": 367, "symmetry": "Bg", "relative_intensity": null, "raman_active": true, "kinetic_energy": "O 58%, Mg 24%"}, {"frequency_cm-1": 387, "symmetry": "Bu (⊥ b)", "relative_intensity": 12, "raman_active": false, "kinetic_energy": "O 83%"}, {"frequency_cm-1": 397, "symmetry": "Au (∥ b)", "relative_intensity": 89, "raman_active": false, "kinetic_energy": "O 80%"}, {"frequency_cm-1": 397, "symmetry": "Ag", "relative_intensity": null, "raman_active": true, "kinetic_energy": "O 85%"}, {"frequency_cm-1": 404, "symmetry": "Bu (⊥ b)", "relative_intensity": 54, "raman_active": false, "kinetic_energy": "O 81%"}, {"frequency_cm-1": 413, "symmetry": "Ag", "relative_intensity": null, "raman_active": true, "kinetic_energy": "O 87%"}, {"frequency_cm-1": 414, "symmetry": "Bg", "relative_intensity": null, "raman_active": true, "kinetic_energy": "O 89%"}, {"frequency_cm-1": 424, "symmetry": "Au (∥ b)", "relative_intensity": 3, "raman_active": false, "kinetic_energy": "O 78%, Ge 19%"}, {"frequency_cm-1": 457, "symmetry": "Bg", "relative_intensity": null, "raman_active": true, "kinetic_energy": "O 49%, Mg 33%, Ge 17%"}, {"frequency_cm-1": 463, "symmetry": "Bu (⊥ b)", "relative_intensity": 39, "raman_active": false, "kinetic_energy": "O 56%, Mg 36%"}, {"frequency_cm-1": 469, "symmetry": "Ag", "relative_intensity": null, "raman_active": true, "kinetic_energy": "O 89%"}, {"frequency_cm-1": 478, "symmetry": "Au (∥ b)", "relative_intensity": 1, "raman_active": false, "kinetic_energy": "O 97%"}, {"frequency_cm-1": 482, "symmetry": "Bg", "relative_intensity": null, "raman_active": true, "kinetic_energy": "O 81%"}, {"frequency_cm-1": 549, "symmetry": "Bu (⊥ b)", "relative_intensity": 48, "raman_active": false, "kinetic_energy": "O 80%, Ge 19%", "motion": "stretches Ge–O"}, {"frequency_cm-1": 576, "symmetry": "Ag", "relative_intensity": null, "raman_active": true, "kinetic_energy": "O 84%"}, {"frequency_cm-1": 592, "symmetry": "Bg", "relative_intensity": null, "raman_active": true, "kinetic_energy": "O 80%, Ge 19%", "motion": "stretches Ge–O"}, {"frequency_cm-1": 602, "symmetry": "Au (∥ b)", "relative_intensity": 12, "raman_active": false, "kinetic_energy": "O 86%", "motion": "stretches Ge–O"}, {"frequency_cm-1": 693, "symmetry": "Ag", "relative_intensity": null, "raman_active": true, "kinetic_energy": "O 92%", "motion": "stretches Ge–O"}, {"frequency_cm-1": 693, "symmetry": "Bu (⊥ b)", "relative_intensity": 58, "raman_active": false, "kinetic_energy": "O 92%", "motion": "stretches Ge–O"}, {"frequency_cm-1": 712, "symmetry": "Bg", "relative_intensity": null, "raman_active": true, "kinetic_energy": "O 87%", "motion": "stretches Ge–O"}, {"frequency_cm-1": 722, "symmetry": "Au (∥ b)", "relative_intensity": 29, "raman_active": false, "kinetic_energy": "O 89%", "motion": "stretches Ge–O"}, {"frequency_cm-1": 740, "symmetry": "Bu (⊥ b)", "relative_intensity": 100, "raman_active": false, "kinetic_energy": "O 85%", "motion": "stretches Ge–O"}, {"frequency_cm-1": 774, "symmetry": "Bg", "relative_intensity": null, "raman_active": true, "kinetic_energy": "O 92%", "motion": "stretches Ge–O"}, {"frequency_cm-1": 778, "symmetry": "Au (∥ b)", "relative_intensity": 7, "raman_active": false, "kinetic_energy": "O 97%", "motion": "stretches Ge–O"}, {"frequency_cm-1": 786, "symmetry": "Ag", "relative_intensity": null, "raman_active": true, "kinetic_energy": "O 82%, Ge 18%", "motion": "stretches Ge–O"}, {"frequency_cm-1": 826, "symmetry": "Bg", "relative_intensity": null, "raman_active": true, "kinetic_energy": "O 88%", "motion": "stretches Ge–O"}, {"frequency_cm-1": 837, "symmetry": "Bu (⊥ b)", "relative_intensity": 22, "raman_active": false, "kinetic_energy": "O 88%", "motion": "stretches Ge–O"}, {"frequency_cm-1": 839, "symmetry": "Ag", "relative_intensity": null, "raman_active": true, "kinetic_energy": "O 92%", "motion": "stretches Ge–O"}, {"frequency_cm-1": 840, "symmetry": "Au (∥ b)", "relative_intensity": 38, "raman_active": false, "kinetic_energy": "O 85%", "motion": "stretches Ge–O"}]}, "structure": {"cell": {"a": 9.601, "b": 8.891, "c": 5.153, "beta": 100.7}, "sites": [["Mg", "4e", 0, 0.2328, 0.25], ["Ni", "4e", 0, 0.5913, 0.25], ["Ge", "8f", 0.199, 0.0947, 0.7936], ["O", "8f", 0.1162, 0.4095, 0.1306], ["O", "8f", 0.1173, 0.2439, 0.6186], ["O", "8f", 0.1383, 0.0704, 0.1017]], "relaxed_in": "r²SCAN+U (U = 2.4 eV on Ni)", "starting_structure": "a calculated one from the Materials Project"}, "ground_state": {"method": "r²SCAN+U", "program": "dft", "energy_above_hull_meV_per_atom": 13, "magnetic_order": "antiferromagnetic"}, "notes_on_the_results": {"notes": ["Those differ slightly, which adds to the error of any difference between the runs, and can by itself fail a check.", "The field's k-mesh was a little too coarse. So HSE06's response is corrected by half of the change that PBEsol+U shows from that mesh to a converged one, since HSE06's electronic permittivity changed by about that share in our tests. Uncorrected, the mean electronic permittivity is 3.37. In our tests HSE06's electronic permittivity was 5% below the measured one in MnO, and 7 to 25% below PBEsol+U's in four oxides.", "The second strongest line, at 397 cm⁻¹, is 89% as strong as the strongest, so a small error could make them change places.", "The Born charges, as means over directions and each element's atoms, are 2.24 for Mg, 2.16 for Ni, 3.31 for Ge and −1.84 for O. A line's dipole needn't follow from the mean Born charges, since their principal values run from −2.71 to −1.26 for O."]}, "run_times": {"this_property": ["r²SCAN+U finite-difference Γ-point phonons with their ground state (40 atoms, 24 k-points, spin-polarised): 8.7 min on 16 vCPUs (AMD EPYC).", "r²SCAN+U single point with Berry-phase polarisation, 31 runs (40 atoms, 45 k-points, spin-polarised): 12 s to 2.2 min each on 16 vCPUs, summing to 27 min.", "HSE06 single point (40 atoms, 6 k-points, spin-polarised): 25 s on 16 vCPUs (AMD EPYC).", "HSE06 DFPT permittivity and Born charges with their ground state (40 atoms, 6 k-points, spin-polarised): 44 min on 32 vCPUs (Intel Xeon).", "PBEsol+U single point (40 atoms, 24 k-points, spin-polarised): 37 s on 4 vCPUs (Intel Xeon).", "PBEsol+U single point (40 atoms, 96 k-points, spin-polarised): 29 s on 16 vCPUs (AMD EPYC).", "PBEsol+U single point with band energies, 2 runs (40 atoms, 96 k-points, spin-polarised): 32 s (bands at 5 k-points) and 92 s (bands at 46 k-points) on 16 vCPUs (Intel Xeon).", "PBEsol+U DFPT permittivity and Born charges with their ground state (40 atoms, 6 k-points, spin-polarised): 4.4 min on 16 vCPUs (Intel Xeon).", "PBEsol+U DFPT permittivity and Born charges with their ground state (40 atoms, 45 k-points, further k-points of its own for the field's response, spin-polarised): 3.7 min on 16 vCPUs (Intel Xeon).", "Together these used 36 vCPU-hours."]}}